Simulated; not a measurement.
{"material": "Cmcm SrSn(001) on Fm-3m LaSe(100)", "family": "joints between two conductors", "design": {"substrate": "LaSe", "film": "SrSn", "fit": 1}, "method": "One abrupt interface between two stoichiometric slabs in vacuum, at 0 K, with the film strained to the substrate. Indices are on the axes of each space group's standard setting. Each crystal was relaxed beforehand in r²SCAN+rVV10 in VASP. The learned potential PET-MAD ranked its faces and endings, and with D3 chose the arrangement, and but for magnetic metals and some other magnets set the film's thinning and inner displacements and each slab's far face, which DFT holds as they are. r²SCAN+rVV10 in our DFT code (PAW, 480 eV, dipole correction) relaxed up to 6 Å on each side of the interface, and the same atoms of each slab alone, for up to three pairs of endings. The values are those of the pair with the highest work of separation less the cost of its two cuts, which is the potential's less what the bare slabs gain in DFT.", "check_against_measurements": {"summary": "The works were compared with published values for 30 pairs. The 6 pairs of solid elements, whose values rest on estimated surface energies, were 0.27 J/m² off (root mean square), but the 24 of a metal on a carbide, nitride or boride, mostly measured as liquid drops and then raised by 28% (the median by which the solid metals' calculated surface energies exceed their liquids' measured surface tensions), were 1.3 J/m² too high on average, and their differences hardly beat predicting none (1.15 against 1.26 J/m²). The work functions of 41 faces, nearly all of elements, were 0.31 eV off, and 0.11 eV too low on average. Works between other compounds, and the distance, are unchecked. About a fifth of the library was added after this comparison: most of its magnets, ordered alloys and semimetals, every crystal of over 24 atoms, and those with Pr, Nd or a noble gas.", "properties": {"work of separation": {"bar": "missed, with an error in a change of 1.18 J/m², against a bar of 0.45 and 1.44 for predicting no change", "least_change_taken_as_resolved": "1.45 J/m²"}, "contact potential": {"bar": "missed, with an error in a change of 0.41 eV, against a bar of 0.30 and 0.82 for predicting no change", "least_change_taken_as_resolved": "0.45 eV"}}}, "warnings": ["Nothing tests how far the two crystals would react in time, or whether this interface could be grown. Other faces, endings or oxygen contents can give very different values."], "substrate": {"formula": "LaSe", "space_group": "Fm-3m", "lattice_lengths_A": [6.083, 6.083, 6.083], "face": "(100)", "cells_in_the_ending": 1, "outer_planes_before_relaxing": "LaSe, LaSe at 3.0 Å", "on_the_relaxed_bare_face": "each element's outermost atom lies at a depth of 0.0 Å for Se and 0.3 Å for La", "bare_work_function_eV": 2.3}, "film": {"formula": "SrSn", "space_group": "Cmcm", "lattice_lengths_A": [5.071, 12.067, 4.5], "face": "(001)", "cells_in_the_ending": 1, "outer_planes_before_relaxing": "SrSn, SrSn at 2.2 Å", "on_the_relaxed_bare_face": "each element's outermost atom lies at a depth of 0.0 Å for Sr and 0.0 Å for Sn", "note": "The lattice lengths are the unstrained crystal's, and the bare levels the strained film's.", "bare_work_function_eV": 3.3}, "fit": "5 cells of SrSn(001) on 8 of LaSe(100), with [010] along [010], in 148.0 Å² and 124 atoms; the film is strained by +0.8% and −4.0% in the plane and +1.5% along its normal", "values": {"work_of_separation_J_per_m2": 0.81, "shortest_distance_across_A": 3.15, "contact_potential_eV": 1.0}, "standard_errors": {}, "definitions": {"work_of_separation_J_per_m2": "The energy to part the interface into two relaxed slabs, with the film still strained.", "shortest_distance_across_A": "The shortest distance between an atom of the substrate and one of the film.", "contact_potential_eV": "The film's work function less the substrate's, on the bare faces that join."}, "search": ["the learned potential PET-MAD, with D3's dispersion, relaxed 32 placings, and has a work of separation of 0.84 J/m² for this one", "LaSe ends, before relaxing and in one cell of its face, in LaSe, LaSe at 3.0 Å", "SrSn ends, before relaxing and in one cell of its face, in SrSn, SrSn at 2.2 Å"], "other_endings": [], "bonding": "shortest distance across 3.15 Å (Sr–Se, the film's atom first); contacts within 1.17 times their covalent radii and 0.7 Å of both atoms' shortest: Sr–Se 2.7 per nm² at 3.15–3.43 Å, Sn–La 6.1 per nm² at 3.38–3.71 Å, Sr–La 3.4 per nm² at 3.56–4.12 Å", "structure": {"cell_A": [[-8.603, 8.603, 0.0], [-4.302, -12.905, 0.0], [0.0, 0.0, 38.4]], "symbols": "La Se La Se La Se La Se La Se La Se La Se La Se La Se La Se La Se La Se La Se La Se La Se La Se La Se La Se La Se La Se La Se La Se La Se La Se La Se La Se La Se La Se La Se La Se La Se La Se Sr Sn Sr Sn Sr Sn Sr Sn Sr Sn Sr Sn Sr Sn Sr Sn Sr Sn Sr Sn Sr Sn Sr Sn Sr Sn Sr Sn Sr Sn Sr Sn Sr Sn Sr Sn Sr Sn Sr Sn Sr Sn Sr Sn Sr Sn Sr Sn Sr Sn Sr Sn Sr Sn Sr Sn Sr Sn Sr Sn", "substrate_atoms": 64, "positions_from_the_learned_potential_A": [[-6.45, -2.14, 7.54], [-8.6, -4.29, 7.25], [-8.6, -4.3, 10.4], [-6.45, -2.15, 10.44], [-6.45, -2.17, 13.46], [-8.62, -4.3, 13.43], [-8.79, -4.31, 16.41], [-6.41, -2.4, 16.57], [-6.45, 2.16, 7.54], [-8.6, 0.01, 7.25], [-8.6, 0.0, 10.4], [-6.45, 2.15, 10.44], [-6.45, 2.15, 13.39], [-8.59, -0.01, 13.49], [-8.48, -0.16, 16.54], [-6.56, 2.26, 16.38], [-10.76, -6.44, 7.54], [-8.6, 4.31, 7.25], [-8.6, 4.3, 10.4], [-10.76, -6.45, 10.44], [-6.45, 6.44, 13.42], [-8.62, 4.32, 13.43], [-8.68, 4.38, 16.42], [-6.37, 6.27, 16.48], [-2.15, -6.44, 7.54], [-4.3, -8.6, 7.25], [-4.3, -8.6, 10.4], [-2.15, -6.45, 10.44], [-10.74, 2.15, 13.42], [-4.3, -8.58, 13.43], [-4.29, -8.41, 16.41], [-10.56, 2.08, 16.48], [-2.15, -2.14, 7.54], [-4.3, -4.29, 7.25], [-4.3, -4.3, 10.4], [-2.15, -2.15, 10.44], [-2.17, -2.13, 13.43], [-4.29, -4.3, 13.58], [-4.13, -4.4, 16.82], [-2.31, -1.99, 16.43], [-6.45, -10.75, 7.54], [-4.3, 0.01, 7.25], [-4.3, 0.0, 10.4], [-6.45, -10.75, 10.44], [-6.43, -10.76, 13.46], [-4.31, 0.01, 13.5], [-4.46, 0.15, 16.56], [-6.2, -10.8, 16.57], [-6.45, -6.44, 7.54], [-8.6, -8.6, 7.25], [-8.6, -8.6, 10.4], [-6.45, -6.45, 10.44], [-6.45, -6.44, 13.4], [-8.59, -8.62, 13.49], [-8.43, -8.73, 16.54], [-6.55, -6.34, 16.41], [-10.76, -2.14, 7.54], [-4.3, -12.9, 7.25], [-4.3, -12.9, 10.4], [-10.76, -2.15, 10.44], [-10.76, -2.15, 13.41], [-8.59, 8.59, 13.59], [-8.5, 8.43, 16.83], [-10.87, -2.05, 16.42], [-8.74, 7.88, 31.15], [-2.67, 1.82, 31.14], [-3.79, -0.51, 28.81], [-1.31, -2.98, 28.79], [-8.76, 7.92, 26.47], [-2.63, 1.75, 26.47], [-3.81, -0.49, 24.19], [-1.37, -2.92, 24.16], [-8.64, 7.88, 21.79], [-2.71, 1.77, 21.83], [-3.52, -0.77, 19.92], [-1.19, -3.1, 19.41], [-7.01, -7.6, 31.15], [-9.56, -5.07, 31.14], [-6.38, 5.52, 28.81], [-3.89, 3.04, 28.79], [-7.04, -7.57, 26.47], [-9.51, -5.13, 26.47], [-6.41, 5.58, 24.18], [-3.91, 3.1, 24.21], [-7.05, -7.64, 21.81], [-9.44, -5.13, 21.86], [-6.42, 5.65, 19.56], [-4.53, 2.47, 19.41], [-9.6, -1.58, 31.15], [-3.53, -7.65, 31.14], [-4.66, -9.97, 28.81], [-10.78, -3.84, 28.79], [-9.62, -1.54, 26.47], [-3.49, -7.71, 26.47], [-4.69, -9.96, 24.15], [-10.78, -3.8, 24.15], [-9.56, -1.54, 21.81], [-3.47, -7.76, 21.86], [-4.78, -10.1, 19.65], [-10.52, -3.71, 19.4], [-3.57, -4.16, 31.15], [-6.12, -1.63, 31.14], [-7.24, -3.95, 28.81], [-4.75, -6.42, 28.79], [-3.6, -4.12, 26.47], [-6.07, -1.69, 26.47], [-7.25, -3.91, 24.15], [-4.79, -6.41, 24.15], [-3.57, -4.26, 21.79], [-6.06, -1.59, 21.84], [-7.1, -3.83, 19.65], [-4.89, -6.69, 19.39], [-6.15, 1.86, 31.15], [-8.7, 4.4, 31.14], [-9.82, 2.08, 28.81], [-7.33, -0.4, 28.79], [-6.18, 1.9, 26.47], [-8.65, 4.34, 26.47], [-9.88, 2.11, 24.18], [-7.39, -0.38, 24.21], [-6.27, 1.98, 22.17], [-8.64, 4.35, 21.92], [-9.95, 2.13, 19.55], [-6.77, 0.22, 19.41]], "relaxed_positions_A": [[-6.45, -2.14, 7.54], [-8.6, -4.29, 7.25], [-8.6, -4.3, 10.4], [-6.45, -2.15, 10.44], [-6.46, -2.17, 13.48], [-8.62, -4.3, 13.43], [-8.82, -4.29, 16.43], [-6.44, -2.37, 16.55], [-6.45, 2.16, 7.54], [-8.6, 0.01, 7.25], [-8.6, 0.0, 10.4], [-6.45, 2.15, 10.44], [-6.46, 2.16, 13.43], [-8.6, -0.0, 13.49], [-8.48, -0.13, 16.54], [-6.58, 2.27, 16.44], [-10.76, -6.44, 7.54], [-8.6, 4.31, 7.25], [-8.6, 4.3, 10.4], [-10.76, -6.45, 10.44], [-6.46, 6.44, 13.44], [-8.61, 4.31, 13.43], [-8.71, 4.41, 16.44], [-6.39, 6.29, 16.49], [-2.15, -6.44, 7.54], [-4.3, -8.6, 7.25], [-4.3, -8.6, 10.4], [-2.15, -6.45, 10.44], [-10.74, 2.16, 13.44], [-4.3, -8.59, 13.43], [-4.31, -8.38, 16.42], [-10.58, 2.1, 16.49], [-2.15, -2.14, 7.54], [-4.3, -4.29, 7.25], [-4.3, -4.3, 10.4], [-2.15, -2.15, 10.44], [-2.16, -2.13, 13.44], [-4.3, -4.29, 13.56], [-4.17, -4.39, 16.71], [-2.3, -2.0, 16.47], [-6.45, -10.75, 7.54], [-4.3, 0.01, 7.25], [-4.3, 0.0, 10.4], [-6.45, -10.75, 10.44], [-6.44, -10.75, 13.47], [-4.31, 0.0, 13.51], [-4.47, 0.17, 16.57], [-6.23, -10.77, 16.55], [-6.45, -6.44, 7.54], [-8.6, -8.6, 7.25], [-8.6, -8.6, 10.4], [-6.45, -6.45, 10.44], [-6.45, -6.44, 13.42], [-8.6, -8.6, 13.49], [-8.47, -8.72, 16.53], [-6.56, -6.34, 16.43], [-10.76, -2.14, 7.54], [-4.3, -12.9, 7.25], [-4.3, -12.9, 10.4], [-10.76, -2.15, 10.44], [-10.76, -2.14, 13.42], [-8.6, 8.6, 13.56], [-8.51, 8.47, 16.71], [-10.87, -2.04, 16.44], [-8.73, 7.88, 31.18], [-2.67, 1.81, 31.16], [-3.79, -0.51, 28.83], [-1.3, -2.99, 28.82], [-8.75, 7.91, 26.49], [-2.62, 1.75, 26.49], [-3.82, -0.48, 24.21], [-1.36, -2.93, 24.18], [-8.64, 7.88, 21.8], [-2.72, 1.74, 21.83], [-3.5, -0.8, 19.86], [-1.15, -3.14, 19.48], [-7.01, -7.61, 31.18], [-9.55, -5.08, 31.16], [-6.37, 5.51, 28.83], [-3.89, 3.03, 28.82], [-7.03, -7.57, 26.49], [-9.5, -5.14, 26.49], [-6.4, 5.58, 24.2], [-3.89, 3.09, 24.21], [-7.06, -7.66, 21.79], [-9.44, -5.11, 21.84], [-6.39, 5.61, 19.57], [-4.44, 2.48, 19.47], [-9.59, -1.59, 31.18], [-3.53, -7.66, 31.16], [-4.65, -9.98, 28.83], [-10.77, -3.85, 28.82], [-9.61, -1.55, 26.49], [-3.48, -7.72, 26.49], [-4.7, -9.95, 24.15], [-10.77, -3.81, 24.15], [-9.54, -1.54, 21.79], [-3.48, -7.76, 21.84], [-4.8, -10.15, 19.6], [-10.52, -3.74, 19.42], [-3.57, -4.17, 31.18], [-6.11, -1.63, 31.16], [-7.23, -3.96, 28.83], [-4.75, -6.43, 28.82], [-3.59, -4.13, 26.49], [-6.06, -1.7, 26.49], [-7.26, -3.91, 24.15], [-4.78, -6.42, 24.15], [-3.57, -4.26, 21.8], [-6.04, -1.58, 21.83], [-7.05, -3.81, 19.6], [-4.86, -6.69, 19.42], [-6.15, 1.85, 31.18], [-8.69, 4.39, 31.16], [-9.81, 2.07, 28.83], [-7.33, -0.41, 28.82], [-6.17, 1.89, 26.49], [-8.64, 4.33, 26.49], [-9.88, 2.1, 24.2], [-7.38, -0.4, 24.21], [-6.26, 1.97, 22.18], [-8.64, 4.34, 21.94], [-9.9, 2.1, 19.57], [-6.78, 0.14, 19.47]], "largest_force_eV_per_A": 0.016}, "run_times": ["structure search with the learned potential PET-MAD and D3 (124 atoms): 126 s on 16 vCPUs (AMD EPYC).", "r²SCAN+rVV10 relaxation of a slab in our DFT code, 3 runs (60 to 124 atoms): 77 to 395 s each on 16 vCPUs (AMD EPYC).", "r²SCAN+rVV10 single point of a slab in our DFT code (124 atoms): 217 s on 60 vCPUs (AMD EPYC).", "r²SCAN+rVV10 single point of a slab in our DFT code, 2 runs (60 to 64 atoms): 123 to 127 s each on 16 vCPUs (AMD EPYC, Intel Xeon)."]}